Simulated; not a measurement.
{"formula": "Cu3Rh3Se8", "space_group": "R-3m", "property": "band gap", "method": {"name": "HSE06, without phonons or spin–orbit coupling", "program": "dft", "known_error": "In our tests HSE06 closed several narrow gaps, of up to 0.3 eV, and an optical one of 0.75 eV. A zero can also be false where the real crystal has a lower symmetry."}, "notes": ["The calculation keeps the crystal's symmetry, so it could miss a gap that needs orbitals or charges to order, or atoms to pair."], "values": {"band_gap_eV": 0.0}, "structure": {"cell": {"a": 7.283, "c": 17.838}, "sites": [["Cu", "3a", 0, 0, 0], ["Cu", "6c", 0, 0, 0.3766], ["Rh", "9d", 0.5, 0, 0.5], ["Se", "6c", 0, 0, 0.241], ["Se", "18h", 0.155, 0.845, 0.0868]], "relaxed_in": "r²SCAN", "starting_structure": "a calculated one from the Alexandria database"}, "ground_state": {"method": "r²SCAN", "program": "dft", "energy_above_hull_meV_per_atom": 29, "band_gap_eV": 0.0, "magnetic_order": "none"}, "run_times": {"this_property": ["HSE06 single point with band energies (14 atoms, 4×4×4 k-mesh, bands at 7 k-points): 1.9 min on 16 vCPUs (Intel Xeon).", "HSE06 single point (14 atoms, 4×4×4 k-mesh): 57 s on 16 vCPUs (Intel Xeon).", "Together these used 45 vCPU-minutes."]}}